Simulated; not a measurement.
{"series": "Ru(acac)* + O* → Ru(CH3C(O)CHC(CH2)O)* + OH* (acac is acetylacetonate, C5H7O2), on the clean faces of conductors", "what_changes": "the face", "about": "These values are gathered from the members' own records, and the series may have further members that aren't given here. A pair of members is compared in the methods that have both. The methods disagree on it if two put it in opposite orders, each by more than any stated margin, and it's otherwise too close to tell if one is within that margin. Signs are counted likewise. A percentage is null where the mean size is within the margin. Agreement between methods doesn't show that they're right.", "quantities": [{"quantity": "the reaction's energy, in eV", "methods_and_checks": ["Plane-wave PAW DFT. rev-vdW-DF2 made the structures and vibrations, from starts that learned potentials proposed, and r²SCAN+rVV10, optB88-vdW and RPBE are single points on those structures. optB88-vdW is close kin to rev-vdW-DF2, so their agreement shows little, and RPBE has no dispersion, so it binds large fragments too weakly. A star marks what is adsorbed. Each fragment is alone in its cell on a clean face, where a film that grows is crowded and rough. Energies are electronic, with no zero-point energy unless they say so. Against 9 binding energies of H, O and small molecules on Ru, Rh and Ir, derived from measurements, the mean absolute error was 0.33 eV (29% of the mean size) in rev-vdW-DF2, 0.49 (43%) in r²SCAN+rVV10, 0.33 (29%) in optB88-vdW and 0.29 (25%) in RPBE. In rev-vdW-DF2, all of them were too strong. RPBE's error is mostly that of NH₃ and two alkanes, which it binds too weakly or not at all. In rev-vdW-DF2, 7 differences between them of over 0.2 eV (0.61 on average) were 25% off, and 100% had the right sign. So rev-vdW-DF2 missed our pass mark (0.2 eV and 25%, with differences under 50% off and 85% right in sign). Trends between faces are barely tested. No measured case had a halogen, a precursor or a large ligand, or was on Mo or a compound. In all 26 whole reactions that were checked against tabulated enthalpies (of metal halides, carbonyls and RuO₄), all four methods put the way from the gaseous precursor to the film too far uphill, by a mean 1.6 to 1.9 eV a molecule (47% to 57% of the mean size). Their spread doesn't show this error, and how it's shared among the steps is unknown."], "members": [{"member": "Ru(0001)", "rev-vdW-DF2": 0.01, "r²SCAN+rVV10": -0.1, "optB88-vdW": 0.13, "RPBE": 0.78}, {"member": "Ru(10-11)", "rev-vdW-DF2": 0.03, "r²SCAN+rVV10": -0.07, "optB88-vdW": 0.15, "RPBE": 0.19}, {"member": "Ru(10-15)", "rev-vdW-DF2": -0.32, "r²SCAN+rVV10": -0.35, "optB88-vdW": -0.26, "RPBE": -0.18}], "agreement": {"margin": 0.05, "all methods but RPBE": {"on_each_member's_sign": {"agree": 1, "disagree": 2}, "on_each_pair's_order": {"agree": 2, "disagree": 0, "too_close_to_tell": 1}}, "all methods": {"on_each_member's_sign": {"agree": 1, "disagree": 2}, "on_each_pair's_order": {"agree": 2, "disagree": 0, "too_close_to_tell": 1}}, "r²SCAN+rVV10 against rev-vdW-DF2": {"on_each_member's_sign": {"agree": 1, "disagree": 0, "too_close_to_tell": 2}, "on_each_pair's_order": {"agree": 2, "disagree": 0, "too_close_to_tell": 1}, "mean_difference": -0.08, "mean_absolute_difference_as_percent_of_the_mean_size": 66.7, "mean_absolute_difference_in_changes_between_members_as_percent_of_their_mean_size": 22.9}, "optB88-vdW against rev-vdW-DF2": {"on_each_member's_sign": {"agree": 1, "disagree": 0, "too_close_to_tell": 2}, "on_each_pair's_order": {"agree": 2, "disagree": 0, "too_close_to_tell": 1}, "mean_difference": 0.1, "mean_absolute_difference_as_percent_of_the_mean_size": 83.3, "mean_absolute_difference_in_changes_between_members_as_percent_of_their_mean_size": 17.1}, "RPBE against rev-vdW-DF2": {"on_each_member's_sign": {"agree": 1, "disagree": 0, "too_close_to_tell": 2}, "on_each_pair's_order": {"agree": 2, "disagree": 0, "too_close_to_tell": 1}, "mean_difference": 0.357, "mean_absolute_difference_as_percent_of_the_mean_size": 297.2, "mean_absolute_difference_in_changes_between_members_as_percent_of_their_mean_size": 180.0}}}, {"quantity": "the barrier, as the rise from the reactants to the highest of them, the top and the products, in eV", "methods_and_checks": ["Plane-wave PAW DFT. rev-vdW-DF2 made the structures and vibrations, from starts that learned potentials proposed, and r²SCAN+rVV10, optB88-vdW and RPBE are single points on those structures. optB88-vdW is close kin to rev-vdW-DF2, so their agreement shows little, and RPBE has no dispersion, so it binds large fragments too weakly. A star marks what is adsorbed. Each fragment is alone in its cell on a clean face, where a film that grows is crowded and rough. Energies are electronic, with no zero-point energy unless they say so. Against 15 barriers of small molecules on Ru, Rh, Ir and NiAl, derived from measurements (three are those of functionals that match molecular beams, one of them RPBE), the mean absolute error was 0.41 eV (46% of the mean size) in rev-vdW-DF2, 0.50 (55%) in r²SCAN+rVV10, 0.35 (39%) in optB88-vdW and 0.16 (18%) in RPBE. On average rev-vdW-DF2 put the 7 from the gas 0.56 eV (77%) too low, the 5 splittings on the surface 0.29 eV (31%) too low and the 3 recombinations 0.28 eV (22%) too high. In rev-vdW-DF2, 29 differences between them of over 0.2 eV (0.87 on average) were 58% off, and 86% had the right sign. So rev-vdW-DF2 missed our pass mark (0.2 eV and 25%, with differences under 50% off and 85% right in sign). RPBE met it. Trends between faces are barely tested. No measured case had a halogen, a precursor or a large ligand, or was on Mo or a silicide. In all 26 whole reactions that were checked against tabulated enthalpies (of metal halides, carbonyls and RuO₄), all four methods put the way from the gaseous precursor to the film too far uphill, by a mean 1.6 to 1.9 eV a molecule (47% to 57% of the mean size). Their spread doesn't show this error, and how it's shared among the steps is unknown."], "members": [{"member": "Ru(0001)", "rev-vdW-DF2": 1.34, "r²SCAN+rVV10": 1.37, "optB88-vdW": 1.4, "RPBE": 1.51}, {"member": "Ru(10-11)", "rev-vdW-DF2": 1.14, "r²SCAN+rVV10": 1.16, "optB88-vdW": 1.11, "RPBE": 1.14}, {"member": "Ru(10-15)", "rev-vdW-DF2": 1.39, "r²SCAN+rVV10": 1.42, "optB88-vdW": 1.51, "RPBE": 1.79}], "agreement": {"margin": 0.05, "all methods but RPBE": {"on_each_member's_sign": {"agree": 3, "disagree": 0}, "on_each_pair's_order": {"agree": 2, "disagree": 0, "too_close_to_tell": 1}}, "all methods": {"on_each_member's_sign": {"agree": 3, "disagree": 0}, "on_each_pair's_order": {"agree": 2, "disagree": 0, "too_close_to_tell": 1}}, "r²SCAN+rVV10 against rev-vdW-DF2": {"on_each_member's_sign": {"agree": 3, "disagree": 0}, "on_each_pair's_order": {"agree": 2, "disagree": 0, "too_close_to_tell": 1}, "mean_difference": 0.0267, "mean_absolute_difference_as_percent_of_the_mean_size": 2.1, "mean_absolute_difference_in_changes_between_members_as_percent_of_their_mean_size": 4.0}, "optB88-vdW against rev-vdW-DF2": {"on_each_member's_sign": {"agree": 3, "disagree": 0}, "on_each_pair's_order": {"agree": 2, "disagree": 0, "too_close_to_tell": 1}, "mean_difference": 0.05, "mean_absolute_difference_as_percent_of_the_mean_size": 5.4, "mean_absolute_difference_in_changes_between_members_as_percent_of_their_mean_size": 60.0}, "RPBE against rev-vdW-DF2": {"on_each_member's_sign": {"agree": 3, "disagree": 0}, "on_each_pair's_order": {"agree": 2, "disagree": 0, "too_close_to_tell": 1}, "mean_difference": 0.19, "mean_absolute_difference_as_percent_of_the_mean_size": 14.7, "mean_absolute_difference_in_changes_between_members_as_percent_of_their_mean_size": 160.0}}}]}